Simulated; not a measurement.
{"material": "amorphous LuScO₃ on GaN", "family": "amorphous insulators on GaN and silicon carbide", "design": {"channel": "GaN", "host": "Lu", "guest": "Sc", "share": 0.5, "nitrogen": 0}, "what": "one periodic stack of amorphous LuScO₃ and GaN(0001), with two interfaces", "formula": "Ga120Lu22Sc22H18N120O75", "method": "Quenched from the melt with the learned potential PET-MAD, and partly relaxed in r²SCAN with the channel's inner planes held. The barriers use this stack's line-up, HSE06 edges for the channel, and dielectric-dependent PBE0 edges for the vibrating glass. The channel is two mirrored halves, whose backs are capped with hydrogen and face each other across a gap.", "check_against_measurements": {"summary": "Barriers for holes were compared with 18 photoemission values from three groups, mostly of simple oxides on GaN. A change of insulator within one group's values was 0.63 eV off, against 1.03 eV for predicting no change, but among the metal oxides alone it was hardly better than predicting no change. Barriers for electrons failed the same check (1.6 eV off, no better than no change), and oxynitrides, the interface's own dipole and the other properties are unchecked.", "properties": {"barrier for holes": {"bar": "missed, with an error in a change of 0.63 eV, where 0.5 was allowed and predicting no change gives 1.03", "least_change_taken_as_resolved": "0.65 eV"}}, "failed": {"barrier for electrons": "an error in a change of 1.63 eV, against a bar of 0.50 and 1.60 for predicting no change"}}, "caveats": ["The hybrid's gaps of these glasses can miss those of real films by about 2 eV either way. Silica's is 9.9 eV against a measured 8.9 (Afanas'ev and Stesmans, 2000), and MgO's barriers on GaN are 2.3 eV for holes and 0.1 for electrons, against a measured 1.2 and 2.8 (Supardan and colleagues, 2019)."], "caution": "Some of these results are doubtful; see the notes after them.", "quench_ps": 13.8, "barriers_ev": {"electrons": 1.866, "holes": 0.79}, "r2scan_gap_at_one_k_point_ev": 2.181, "largest_force_left_ev_angstrom": 0.096, "structure_from_learned_potential": {"lattice_angstrom": [[9.567, 5.524, 0.0], [-9.567, 5.524, 0.0], [0.0, 0.0, 47.385]], "sites_fractional": [["Ga", 0.9994, 0.5045, 0.5931], ["Ga", 0.1632, 0.8374, 0.593], ["Ga", 0.9992, 0.0043, 0.5926], ["Ga", 0.166, 0.3385, 0.592], ["Ga", 0.3315, 0.6711, 0.5914], ["Ga", 0.3319, 0.1704, 0.5906], ["Ga", 0.4997, 0.5035, 0.5937], ["Ga", 0.6641, 0.8311, 0.5915], ["Ga", 0.499, 0.0026, 0.5909], ["Ga", 0.6667, 0.3371, 0.5906], ["Ga", 0.8311, 0.6719, 0.5926], ["Ga", 0.8343, 0.1709, 0.5918], ["N", 0.1639, 0.6704, 0.5787], ["N", 0.3316, 0.0021, 0.5786], ["N", 0.1654, 0.1715, 0.5785], ["N", 0.3333, 0.5032, 0.5789], ["N", 0.4993, 0.8361, 0.5783], ["N", 0.4995, 0.3381, 0.5785], ["N", 0.6644, 0.6664, 0.5784], ["N", 0.8314, 0.0016, 0.5789], ["N", 0.6671, 0.17, 0.5781], ["N", 0.8337, 0.5055, 0.5791], ["N", 0.9969, 0.8367, 0.5788], ["N", 0.9998, 0.338, 0.579], ["Ga", 0.166, 0.6671, 0.5376], ["Ga", 0.3327, 0.9997, 0.5372], ["Ga", 0.1661, 0.1672, 0.5372], ["Ga", 0.3337, 0.5002, 0.5376], ["Ga", 0.5, 0.8335, 0.5371], ["Ga", 0.5, 0.3346, 0.5372], ["Ga", 0.6664, 0.6662, 0.5373], ["Ga", 0.8333, 0.0001, 0.5375], ["Ga", 0.667, 0.167, 0.537], ["Ga", 0.834, 0.5013, 0.5375], ["Ga", 0.9996, 0.8336, 0.5376], ["Ga", 0.0002, 0.3342, 0.5375], ["N", 0.0, 0.5, 0.5238], ["N", 0.1667, 0.8333, 0.5238], ["N", 0.0, 0.0, 0.5238], ["N", 0.1667, 0.3333, 0.5238], ["N", 0.3333, 0.6667, 0.5238], ["N", 0.3333, 0.1667, 0.5238], ["N", 0.5, 0.5, 0.5238], ["N", 0.6667, 0.8333, 0.5238], ["N", 0.5, 0.0, 0.5238], ["N", 0.6667, 0.3333, 0.5238], ["N", 0.8333, 0.6667, 0.5238], ["N", 0.8333, 0.1667, 0.5238], ["Ga", 0.0, 0.5, 0.4825], ["Ga", 0.1667, 0.8333, 0.4825], ["Ga", 0.0, 0.0, 0.4825], ["Ga", 0.1667, 0.3333, 0.4825], ["Ga", 0.3333, 0.6667, 0.4825], ["Ga", 0.3333, 0.1667, 0.4825], ["Ga", 0.5, 0.5, 0.4825], ["Ga", 0.6667, 0.8333, 0.4825], ["Ga", 0.5, 0.0, 0.4825], ["Ga", 0.6667, 0.3333, 0.4825], ["Ga", 0.8333, 0.6667, 0.4825], ["Ga", 0.8333, 0.1667, 0.4825], ["N", 0.1667, 0.6667, 0.469], ["N", 0.3333, 1.0, 0.469], ["N", 0.1667, 0.1667, 0.469], ["N", 0.3333, 0.5, 0.469], ["N", 0.5, 0.8333, 0.469], ["N", 0.5, 0.3333, 0.469], ["N", 0.6667, 0.6667, 0.469], ["N", 0.8333, 1.0, 0.469], ["N", 0.6667, 0.1667, 0.469], ["N", 0.8333, 0.5, 0.469], ["N", 0.0, 0.8333, 0.469], ["N", 1.0, 0.3333, 0.469], ["Ga", 0.1667, 0.6667, 0.4277], ["Ga", 0.3333, 1.0, 0.4277], ["Ga", 0.1667, 0.1667, 0.4277], ["Ga", 0.3333, 0.5, 0.4277], ["Ga", 0.5, 0.8333, 0.4277], ["Ga", 0.5, 0.3333, 0.4277], ["Ga", 0.6667, 0.6667, 0.4277], ["Ga", 0.8333, 1.0, 0.4277], ["Ga", 0.6667, 0.1667, 0.4277], ["Ga", 0.8333, 0.5, 0.4277], ["Ga", 0.0, 0.8333, 0.4277], ["Ga", 1.0, 0.3333, 0.4277], ["N", 0.0, 0.5, 0.4142], ["N", 0.1667, 0.8333, 0.4142], ["N", 0.0, 0.0, 0.4142], ["N", 0.1667, 0.3333, 0.4142], ["N", 0.3333, 0.6667, 0.4142], ["N", 0.3333, 0.1667, 0.4142], ["N", 0.5, 0.5, 0.4142], ["N", 0.6667, 0.8333, 0.4142], ["N", 0.5, 0.0, 0.4142], ["N", 0.6667, 0.3333, 0.4142], ["N", 0.8333, 0.6667, 0.4142], ["N", 0.8333, 0.1667, 0.4142], ["Ga", 0.0, 0.5, 0.3729], ["Ga", 0.1667, 0.8333, 0.3729], ["Ga", 0.0, 0.0, 0.3729], ["Ga", 0.1667, 0.3333, 0.3729], ["Ga", 0.3333, 0.6667, 0.3729], ["Ga", 0.3333, 0.1667, 0.3729], ["Ga", 0.5, 0.5, 0.3729], ["Ga", 0.6667, 0.8333, 0.3729], ["Ga", 0.5, 0.0, 0.3729], ["Ga", 0.6667, 0.3333, 0.3729], ["Ga", 0.8333, 0.6667, 0.3729], ["Ga", 0.8333, 0.1667, 0.3729], ["N", 0.1667, 0.6667, 0.3594], ["N", 0.3333, 1.0, 0.3594], ["N", 0.1667, 0.1667, 0.3594], ["N", 0.3333, 0.5, 0.3594], ["N", 0.5, 0.8333, 0.3594], ["N", 0.5, 0.3333, 0.3594], ["N", 0.6667, 0.6667, 0.3594], ["N", 0.8333, 1.0, 0.3594], ["N", 0.6667, 0.1667, 0.3594], ["N", 0.8333, 0.5, 0.3594], ["N", 0.0, 0.8333, 0.3594], ["N", 1.0, 0.3333, 0.3594], ["H", 0.3333, 1.0, 0.3378], ["H", 0.1667, 0.1667, 0.3378], ["H", 0.3333, 0.5, 0.3378], ["H", 0.5, 0.8333, 0.3378], ["H", 0.6667, 0.6667, 0.3378], ["H", 0.6667, 0.1667, 0.3378], ["H", 0.8333, 0.5, 0.3378], ["H", 0.0, 0.8333, 0.3378], ["H", 1.0, 0.3333, 0.3378], ["Ga", 0.9986, 0.4958, 0.0081], ["Ga", 0.1649, 0.8304, 0.9996], ["Ga", 0.0003, 0.9997, 0.9999], ["Ga", 0.1718, 0.3323, 0.9999], ["Ga", 0.3325, 0.6617, 0.9992], ["Ga", 0.334, 0.1632, 0.0009], ["Ga", 0.5036, 0.497, 0.9987], ["Ga", 0.6653, 0.8297, 0.0012], ["Ga", 0.5, 0.9959, 0.0006], ["Ga", 0.6669, 0.3269, 0.9978], ["Ga", 0.8337, 0.6689, 0.9979], ["Ga", 0.8306, 0.161, 0.0025], ["N", 0.1665, 0.664, 0.0136], ["N", 0.3319, 0.9947, 0.0138], ["N", 0.1684, 0.1654, 0.0139], ["N", 0.3373, 0.4989, 0.013], ["N", 0.4963, 0.8281, 0.014], ["N", 0.5033, 0.3312, 0.0131], ["N", 0.6671, 0.6626, 0.0136], ["N", 0.8324, 0.9953, 0.0145], ["N", 0.6649, 0.164, 0.0143], ["N", 0.8314, 0.4985, 0.0122], ["N", 0.9999, 0.8317, 0.0132], ["N", 0.0021, 0.3302, 0.0144], ["Ga", 0.1691, 0.6688, 0.0556], ["Ga", 0.3334, 0.9995, 0.0548], ["Ga", 0.167, 0.1662, 0.0548], ["Ga", 0.3346, 0.5002, 0.0544], ["Ga", 0.4997, 0.8328, 0.0549], ["Ga", 0.5005, 0.3334, 0.0543], ["Ga", 0.6665, 0.6658, 0.0545], ["Ga", 0.8333, 0.9986, 0.0552], ["Ga", 0.6658, 0.1665, 0.055], ["Ga", 0.8304, 0.5, 0.055], ["Ga", 0.9998, 0.8332, 0.0543], ["Ga", 0.0008, 0.3312, 0.056], ["N", 0.0, 0.5, 0.0683], ["N", 0.1667, 0.8333, 0.0683], ["N", 0.0, 0.0, 0.0683], ["N", 0.1667, 0.3333, 0.0683], ["N", 0.3333, 0.6667, 0.0683], ["N", 0.3333, 0.1667, 0.0683], ["N", 0.5, 0.5, 0.0683], ["N", 0.6667, 0.8333, 0.0683], ["N", 0.5, 0.0, 0.0683], ["N", 0.6667, 0.3333, 0.0683], ["N", 0.8333, 0.6667, 0.0683], ["N", 0.8333, 0.1667, 0.0683], ["Ga", 0.0, 0.5, 0.1096], ["Ga", 0.1667, 0.8333, 0.1096], ["Ga", 0.0, 0.0, 0.1096], ["Ga", 0.1667, 0.3333, 0.1096], ["Ga", 0.3333, 0.6667, 0.1096], ["Ga", 0.3333, 0.1667, 0.1096], ["Ga", 0.5, 0.5, 0.1096], ["Ga", 0.6667, 0.8333, 0.1096], ["Ga", 0.5, 0.0, 0.1096], ["Ga", 0.6667, 0.3333, 0.1096], ["Ga", 0.8333, 0.6667, 0.1096], ["Ga", 0.8333, 0.1667, 0.1096], ["N", 0.1667, 0.6667, 0.1231], ["N", 0.3333, 1.0, 0.1231], ["N", 0.1667, 0.1667, 0.1231], ["N", 0.3333, 0.5, 0.1231], ["N", 0.5, 0.8333, 0.1231], ["N", 0.5, 0.3333, 0.1231], ["N", 0.6667, 0.6667, 0.1231], ["N", 0.8333, 1.0, 0.1231], ["N", 0.6667, 0.1667, 0.1231], ["N", 0.8333, 0.5, 0.1231], ["N", 0.0, 0.8333, 0.1231], ["N", 1.0, 0.3333, 0.1231], ["Ga", 0.1667, 0.6667, 0.1644], ["Ga", 0.3333, 1.0, 0.1644], ["Ga", 0.1667, 0.1667, 0.1644], ["Ga", 0.3333, 0.5, 0.1644], ["Ga", 0.5, 0.8333, 0.1644], ["Ga", 0.5, 0.3333, 0.1644], ["Ga", 0.6667, 0.6667, 0.1644], ["Ga", 0.8333, 1.0, 0.1644], ["Ga", 0.6667, 0.1667, 0.1644], ["Ga", 0.8333, 0.5, 0.1644], ["Ga", 0.0, 0.8333, 0.1644], ["Ga", 1.0, 0.3333, 0.1644], ["N", 0.0, 0.5, 0.1779], ["N", 0.1667, 0.8333, 0.1779], ["N", 0.0, 0.0, 0.1779], ["N", 0.1667, 0.3333, 0.1779], ["N", 0.3333, 0.6667, 0.1779], ["N", 0.3333, 0.1667, 0.1779], ["N", 0.5, 0.5, 0.1779], ["N", 0.6667, 0.8333, 0.1779], ["N", 0.5, 0.0, 0.1779], ["N", 0.6667, 0.3333, 0.1779], ["N", 0.8333, 0.6667, 0.1779], ["N", 0.8333, 0.1667, 0.1779], ["Ga", 0.0, 0.5, 0.2192], ["Ga", 0.1667, 0.8333, 0.2192], ["Ga", 0.0, 0.0, 0.2192], ["Ga", 0.1667, 0.3333, 0.2192], ["Ga", 0.3333, 0.6667, 0.2192], ["Ga", 0.3333, 0.1667, 0.2192], ["Ga", 0.5, 0.5, 0.2192], ["Ga", 0.6667, 0.8333, 0.2192], ["Ga", 0.5, 0.0, 0.2192], ["Ga", 0.6667, 0.3333, 0.2192], ["Ga", 0.8333, 0.6667, 0.2192], ["Ga", 0.8333, 0.1667, 0.2192], ["N", 0.1667, 0.6667, 0.2327], ["N", 0.3333, 1.0, 0.2327], ["N", 0.1667, 0.1667, 0.2327], ["N", 0.3333, 0.5, 0.2327], ["N", 0.5, 0.8333, 0.2327], ["N", 0.5, 0.3333, 0.2327], ["N", 0.6667, 0.6667, 0.2327], ["N", 0.8333, 1.0, 0.2327], ["N", 0.6667, 0.1667, 0.2327], ["N", 0.8333, 0.5, 0.2327], ["N", 0.0, 0.8333, 0.2327], ["N", 1.0, 0.3333, 0.2327], ["H", 0.3333, 1.0, 0.2543], ["H", 0.1667, 0.1667, 0.2543], ["H", 0.3333, 0.5, 0.2543], ["H", 0.5, 0.8333, 0.2543], ["H", 0.6667, 0.6667, 0.2543], ["H", 0.6667, 0.1667, 0.2543], ["H", 0.8333, 0.5, 0.2543], ["H", 0.0, 0.8333, 0.2543], ["H", 1.0, 0.3333, 0.2543], ["O", 0.1473, 0.8356, 0.6313], ["Sc", 0.6536, 0.6745, 0.6601], ["O", 0.094, 0.9768, 0.7926], ["O", 0.3297, 0.8273, 0.912], ["O", 0.0911, 0.6937, 0.8494], ["O", 0.1529, 0.3339, 0.7433], ["O", 0.4942, 0.0174, 0.7322], ["O", 0.6622, 0.3385, 0.63], ["O", 0.0146, 0.1805, 0.6869], ["O", 0.3333, 0.1865, 0.7351], ["O", 0.6628, 0.0178, 0.6873], ["O", 0.0433, 0.1295, 0.9048], ["O", 0.4715, 0.6602, 0.6842], ["Lu", 0.1536, 0.6385, 0.9292], ["Sc", 0.0406, 0.3045, 0.8801], ["Sc", 0.17, 0.8363, 0.8805], ["O", 0.6544, 0.8568, 0.7364], ["O", 0.6568, 0.8246, 0.6307], ["Lu", 0.1963, 0.7068, 0.7625], ["O", 0.1712, 0.5123, 0.6781], ["O", 0.311, 0.6497, 0.9602], ["Sc", 0.6914, 0.1533, 0.9364], ["O", 0.8601, 0.1975, 0.9098], ["O", 0.9087, 0.093, 0.8538], ["Lu", 0.992, 0.8524, 0.6587], ["Sc", 0.5821, 0.6969, 0.7655], ["Lu", 0.8319, 0.9937, 0.709], ["Sc", 0.5003, 0.9944, 0.8847], ["O", 0.8175, 0.6723, 0.6327], ["O", 0.1406, 0.9903, 0.8538], ["O", 0.3137, 0.3525, 0.69], ["Lu", 0.8138, 0.1881, 0.8277], ["Lu", 0.0867, 0.1308, 0.8244], ["O", 0.032, 0.706, 0.9087], ["Lu", 0.8826, 0.5486, 0.7128], ["O", 0.8661, 0.6826, 0.7418], ["O", 0.536, 0.8169, 0.7917], ["Sc", 0.0025, 0.8646, 0.7568], ["O", 0.0199, 0.6858, 0.7914], ["Lu", 0.1817, 0.1819, 0.6545], ["O", 0.1637, 0.8219, 0.9606], ["Sc", 0.8084, 0.0045, 0.8899], ["O", 0.9937, 0.017, 0.737], ["Lu", 0.9664, 0.3319, 0.7635], ["O", 0.2895, 0.2434, 0.7986], ["O", 0.1818, 0.5267, 0.7906], ["Sc", 0.3275, 0.4682, 0.9314], ["Lu", 0.6753, 0.205, 0.7109], ["O", 0.1999, 0.9873, 0.9112], ["Sc", 0.3364, 0.5255, 0.6517], ["O", 0.443, 0.5043, 0.7465], ["Lu", 0.2272, 0.163, 0.8857], ["Sc", 0.6729, 0.9957, 0.6459], ["O", 0.678, 0.6237, 0.7868], ["Sc", 0.8129, 0.5012, 0.652], ["O", 0.9862, 0.6677, 0.6771], ["O", 0.0277, 0.5285, 0.74], ["O", 0.1893, 0.8961, 0.7439], ["O", 0.6375, 0.8072, 0.9631], ["Lu", 0.1815, 0.701, 0.6577], ["O", 0.3735, 0.3327, 0.9121], ["O", 0.1859, 0.2868, 0.8571], ["O", 0.4973, 0.5228, 0.6328], ["Sc", 0.1544, 0.1778, 0.7174], ["Lu", 0.9933, 0.8563, 0.9326], ["O", 0.0043, 0.0176, 0.9616], ["Lu", 0.984, 0.3304, 0.6598], ["O", 0.812, 0.8405, 0.68], ["O", 0.5107, 0.4841, 0.9592], ["O", 0.3181, 0.6674, 0.6301], ["O", 0.6248, 0.9653, 0.9125], ["O", 0.8009, 0.1625, 0.7403], ["Lu", 0.5078, 0.3848, 0.7128], ["O", 0.8581, 0.3894, 0.7962], ["O", 0.9859, 0.5001, 0.6325], ["Sc", 0.4992, 0.1771, 0.6474], ["O", 0.1711, 0.3356, 0.9613], ["Lu", 0.7954, 0.5326, 0.7755], ["O", 0.8315, 0.3642, 0.6832], ["O", 0.4927, 0.1951, 0.6893], ["O", 0.9816, 0.214, 0.799], ["O", 0.6795, 0.5212, 0.683], ["Sc", 0.4807, 0.8364, 0.7064], ["Lu", 0.0355, 0.5247, 0.8217], ["Sc", 0.6694, 0.6865, 0.937], ["O", 0.1562, 0.4615, 0.9106], ["O", 0.6885, 0.3834, 0.7364], ["Lu", 0.6213, 0.0002, 0.7632], ["O", 0.832, 0.6885, 0.9595], ["Lu", 0.1499, 0.8587, 0.8208], ["O", 0.1674, 0.3468, 0.6323], ["Sc", 0.0002, 0.1815, 0.9422], ["O", 0.9496, 0.3671, 0.8525], ["O", 0.8346, 0.1674, 0.6312], ["Sc", 0.4893, 0.9275, 0.8211], ["Sc", 0.3325, 0.9871, 0.9401], ["O", 0.3548, 0.9227, 0.8543], ["O", 0.3277, 0.8567, 0.6872], ["O", 0.5026, 0.9862, 0.9615], ["Sc", 0.3175, 0.0089, 0.7091], ["O", 0.6696, 0.3115, 0.9589], ["O", 0.5114, 0.1435, 0.9138], ["Sc", 0.4878, 0.8098, 0.9382], ["O", 0.6234, 0.099, 0.8014], ["O", 0.353, 0.7044, 0.7363], ["Lu", 0.2836, 0.4069, 0.7791], ["O", 0.4893, 0.6507, 0.9183], ["Sc", 0.4984, 0.3054, 0.939], ["Lu", 0.2827, 0.5119, 0.7149], ["O", 0.0193, 0.0184, 0.6312], ["O", 0.8339, 0.1644, 0.9644], ["O", 0.3259, 0.9123, 0.7945], ["O", 0.1657, 0.0303, 0.6867], ["O", 0.354, 0.155, 0.9624], ["O", 0.8119, 0.8388, 0.9109], ["Lu", 0.307, 0.0875, 0.775], ["O", 0.3417, 0.1802, 0.6299], ["O", 0.5169, 0.02, 0.6305], ["O", 0.6354, 0.015, 0.8551]]}, "structure_after_r2scan": {"lattice_angstrom": [[9.567, 5.524, 0.0], [-9.567, 5.524, 0.0], [0.0, 0.0, 47.385]], "sites_fractional": [["Ga", 1.0, 0.5044, 0.5936], ["Ga", 0.1634, 0.8365, 0.5931], ["Ga", 0.0004, 0.0045, 0.5928], ["Ga", 0.1665, 0.3381, 0.5923], ["Ga", 0.3316, 0.6712, 0.5913], ["Ga", 0.333, 0.1702, 0.5909], ["Ga", 0.5006, 0.5038, 0.5934], ["Ga", 0.6651, 0.8312, 0.5914], ["Ga", 0.5005, 0.0024, 0.5908], ["Ga", 0.6672, 0.3369, 0.5911], ["Ga", 0.8319, 0.6716, 0.593], ["Ga", 0.8354, 0.1716, 0.592], ["N", 0.1637, 0.6698, 0.5787], ["N", 0.3325, 0.0018, 0.5788], ["N", 0.1668, 0.1717, 0.5786], ["N", 0.3337, 0.5033, 0.5789], ["N", 0.5, 0.8359, 0.5782], ["N", 0.5005, 0.3379, 0.5786], ["N", 0.6658, 0.6668, 0.5783], ["N", 0.8326, 0.0024, 0.579], ["N", 0.6684, 0.1706, 0.5781], ["N", 0.8342, 0.5052, 0.5793], ["N", 0.9974, 0.8367, 0.5788], ["N", 0.0008, 0.3384, 0.579], ["Ga", 0.1658, 0.667, 0.5377], ["Ga", 0.3328, 0.9996, 0.5375], ["Ga", 0.1663, 0.1673, 0.5375], ["Ga", 0.3337, 0.5002, 0.5377], ["Ga", 0.5, 0.8335, 0.5372], ["Ga", 0.5002, 0.3346, 0.5374], ["Ga", 0.6667, 0.6663, 0.5374], ["Ga", 0.8336, 0.0003, 0.5377], ["Ga", 0.6673, 0.1673, 0.5372], ["Ga", 0.834, 0.5013, 0.5378], ["Ga", 0.9994, 0.8336, 0.5378], ["Ga", 0.0003, 0.3344, 0.5377], ["N", 0.0, 0.5, 0.5238], ["N", 0.1667, 0.8333, 0.5238], ["N", 0.0, 0.0, 0.5238], ["N", 0.1667, 0.3333, 0.5238], ["N", 0.3333, 0.6667, 0.5238], ["N", 0.3333, 0.1667, 0.5238], ["N", 0.5, 0.5, 0.5238], ["N", 0.6667, 0.8333, 0.5238], ["N", 0.5, 0.0, 0.5238], ["N", 0.6667, 0.3333, 0.5238], ["N", 0.8333, 0.6667, 0.5238], ["N", 0.8333, 0.1667, 0.5238], ["Ga", 0.0, 0.5, 0.4825], ["Ga", 0.1667, 0.8333, 0.4825], ["Ga", 0.0, 0.0, 0.4825], ["Ga", 0.1667, 0.3333, 0.4825], ["Ga", 0.3333, 0.6667, 0.4825], ["Ga", 0.3333, 0.1667, 0.4825], ["Ga", 0.5, 0.5, 0.4825], ["Ga", 0.6667, 0.8333, 0.4825], ["Ga", 0.5, 0.0, 0.4825], ["Ga", 0.6667, 0.3333, 0.4825], ["Ga", 0.8333, 0.6667, 0.4825], ["Ga", 0.8333, 0.1667, 0.4825], ["N", 0.1667, 0.6667, 0.469], ["N", 0.3333, 1.0, 0.469], ["N", 0.1667, 0.1667, 0.469], ["N", 0.3333, 0.5, 0.469], ["N", 0.5, 0.8333, 0.469], ["N", 0.5, 0.3333, 0.469], ["N", 0.6667, 0.6667, 0.469], ["N", 0.8333, 1.0, 0.469], ["N", 0.6667, 0.1667, 0.469], ["N", 0.8333, 0.5, 0.469], ["N", 0.0, 0.8333, 0.469], ["N", 1.0, 0.3333, 0.469], ["Ga", 0.1667, 0.6667, 0.4277], ["Ga", 0.3333, 1.0, 0.4277], ["Ga", 0.1667, 0.1667, 0.4277], ["Ga", 0.3333, 0.5, 0.4277], ["Ga", 0.5, 0.8333, 0.4277], ["Ga", 0.5, 0.3333, 0.4277], ["Ga", 0.6667, 0.6667, 0.4277], ["Ga", 0.8333, 1.0, 0.4277], ["Ga", 0.6667, 0.1667, 0.4277], ["Ga", 0.8333, 0.5, 0.4277], ["Ga", 0.0, 0.8333, 0.4277], ["Ga", 1.0, 0.3333, 0.4277], ["N", 0.0, 0.5, 0.4142], ["N", 0.1667, 0.8333, 0.4142], ["N", 0.0, 0.0, 0.4142], ["N", 0.1667, 0.3333, 0.4142], ["N", 0.3333, 0.6667, 0.4142], ["N", 0.3333, 0.1667, 0.4142], ["N", 0.5, 0.5, 0.4142], ["N", 0.6667, 0.8333, 0.4142], ["N", 0.5, 0.0, 0.4142], ["N", 0.6667, 0.3333, 0.4142], ["N", 0.8333, 0.6667, 0.4142], ["N", 0.8333, 0.1667, 0.4142], ["Ga", 0.0, 0.5, 0.3729], ["Ga", 0.1667, 0.8333, 0.3729], ["Ga", 0.0, 0.0, 0.3729], ["Ga", 0.1667, 0.3333, 0.3729], ["Ga", 0.3333, 0.6667, 0.3729], ["Ga", 0.3333, 0.1667, 0.3729], ["Ga", 0.5, 0.5, 0.3729], ["Ga", 0.6667, 0.8333, 0.3729], ["Ga", 0.5, 0.0, 0.3729], ["Ga", 0.6667, 0.3333, 0.3729], ["Ga", 0.8333, 0.6667, 0.3729], ["Ga", 0.8333, 0.1667, 0.3729], ["N", 0.1667, 0.6667, 0.3594], ["N", 0.3333, 1.0, 0.3594], ["N", 0.1667, 0.1667, 0.3594], ["N", 0.3333, 0.5, 0.3594], ["N", 0.5, 0.8333, 0.3594], ["N", 0.5, 0.3333, 0.3594], ["N", 0.6667, 0.6667, 0.3594], ["N", 0.8333, 1.0, 0.3594], ["N", 0.6667, 0.1667, 0.3594], ["N", 0.8333, 0.5, 0.3594], ["N", 0.0, 0.8333, 0.3594], ["N", 1.0, 0.3333, 0.3594], ["H", 0.3333, 1.0, 0.3378], ["H", 0.1667, 0.1667, 0.3378], ["H", 0.3333, 0.5, 0.3378], ["H", 0.5, 0.8333, 0.3378], ["H", 0.6667, 0.6667, 0.3378], ["H", 0.6667, 0.1667, 0.3378], ["H", 0.8333, 0.5, 0.3378], ["H", 0.0, 0.8333, 0.3378], ["H", 1.0, 0.3333, 0.3378], ["Ga", 0.9991, 0.4956, 0.0078], ["Ga", 0.1654, 0.8302, 0.9993], ["Ga", 0.0008, 0.9997, 0.9995], ["Ga", 0.1724, 0.3321, 0.9996], ["Ga", 0.3333, 0.6615, 0.9989], ["Ga", 0.3347, 0.1629, 0.0003], ["Ga", 0.5041, 0.4962, 0.9983], ["Ga", 0.6656, 0.8294, 0.0007], ["Ga", 0.5007, 0.9957, 0.0], ["Ga", 0.6673, 0.3265, 0.9973], ["Ga", 0.834, 0.6686, 0.9978], ["Ga", 0.8308, 0.1608, 0.0018], ["N", 0.1673, 0.6639, 0.0135], ["N", 0.3329, 0.9947, 0.0135], ["N", 0.1692, 0.1652, 0.0136], ["N", 0.338, 0.4985, 0.0129], ["N", 0.4971, 0.8282, 0.0137], ["N", 0.5037, 0.3306, 0.0128], ["N", 0.6673, 0.6624, 0.0134], ["N", 0.8328, 0.9953, 0.0142], ["N", 0.6655, 0.1636, 0.0139], ["N", 0.8316, 0.498, 0.0121], ["N", 0.0006, 0.8318, 0.013], ["N", 0.0024, 0.3298, 0.0141], ["Ga", 0.1692, 0.6689, 0.0553], ["Ga", 0.3336, 0.9996, 0.0545], ["Ga", 0.1671, 0.1662, 0.0545], ["Ga", 0.3348, 0.5001, 0.0541], ["Ga", 0.4998, 0.833, 0.0546], ["Ga", 0.5005, 0.3334, 0.054], ["Ga", 0.6663, 0.6657, 0.0543], ["Ga", 0.8333, 0.9986, 0.0549], ["Ga", 0.6657, 0.1664, 0.0547], ["Ga", 0.8302, 0.4999, 0.0547], ["Ga", 0.9998, 0.8333, 0.0541], ["Ga", 0.0007, 0.331, 0.0557], ["N", 0.0, 0.5, 0.0683], ["N", 0.1667, 0.8333, 0.0683], ["N", 0.0, 0.0, 0.0683], ["N", 0.1667, 0.3333, 0.0683], ["N", 0.3333, 0.6667, 0.0683], ["N", 0.3333, 0.1667, 0.0683], ["N", 0.5, 0.5, 0.0683], ["N", 0.6667, 0.8333, 0.0683], ["N", 0.5, 0.0, 0.0683], ["N", 0.6667, 0.3333, 0.0683], ["N", 0.8333, 0.6667, 0.0683], ["N", 0.8333, 0.1667, 0.0683], ["Ga", 0.0, 0.5, 0.1096], ["Ga", 0.1667, 0.8333, 0.1096], ["Ga", 0.0, 0.0, 0.1096], ["Ga", 0.1667, 0.3333, 0.1096], ["Ga", 0.3333, 0.6667, 0.1096], ["Ga", 0.3333, 0.1667, 0.1096], ["Ga", 0.5, 0.5, 0.1096], ["Ga", 0.6667, 0.8333, 0.1096], ["Ga", 0.5, 0.0, 0.1096], ["Ga", 0.6667, 0.3333, 0.1096], ["Ga", 0.8333, 0.6667, 0.1096], ["Ga", 0.8333, 0.1667, 0.1096], ["N", 0.1667, 0.6667, 0.1231], ["N", 0.3333, 1.0, 0.1231], ["N", 0.1667, 0.1667, 0.1231], ["N", 0.3333, 0.5, 0.1231], ["N", 0.5, 0.8333, 0.1231], ["N", 0.5, 0.3333, 0.1231], ["N", 0.6667, 0.6667, 0.1231], ["N", 0.8333, 1.0, 0.1231], ["N", 0.6667, 0.1667, 0.1231], ["N", 0.8333, 0.5, 0.1231], ["N", 0.0, 0.8333, 0.1231], ["N", 1.0, 0.3333, 0.1231], ["Ga", 0.1667, 0.6667, 0.1644], ["Ga", 0.3333, 1.0, 0.1644], ["Ga", 0.1667, 0.1667, 0.1644], ["Ga", 0.3333, 0.5, 0.1644], ["Ga", 0.5, 0.8333, 0.1644], ["Ga", 0.5, 0.3333, 0.1644], ["Ga", 0.6667, 0.6667, 0.1644], ["Ga", 0.8333, 1.0, 0.1644], ["Ga", 0.6667, 0.1667, 0.1644], ["Ga", 0.8333, 0.5, 0.1644], ["Ga", 0.0, 0.8333, 0.1644], ["Ga", 1.0, 0.3333, 0.1644], ["N", 0.0, 0.5, 0.1779], ["N", 0.1667, 0.8333, 0.1779], ["N", 0.0, 0.0, 0.1779], ["N", 0.1667, 0.3333, 0.1779], ["N", 0.3333, 0.6667, 0.1779], ["N", 0.3333, 0.1667, 0.1779], ["N", 0.5, 0.5, 0.1779], ["N", 0.6667, 0.8333, 0.1779], ["N", 0.5, 0.0, 0.1779], ["N", 0.6667, 0.3333, 0.1779], ["N", 0.8333, 0.6667, 0.1779], ["N", 0.8333, 0.1667, 0.1779], ["Ga", 0.0, 0.5, 0.2192], ["Ga", 0.1667, 0.8333, 0.2192], ["Ga", 0.0, 0.0, 0.2192], ["Ga", 0.1667, 0.3333, 0.2192], ["Ga", 0.3333, 0.6667, 0.2192], ["Ga", 0.3333, 0.1667, 0.2192], ["Ga", 0.5, 0.5, 0.2192], ["Ga", 0.6667, 0.8333, 0.2192], ["Ga", 0.5, 0.0, 0.2192], ["Ga", 0.6667, 0.3333, 0.2192], ["Ga", 0.8333, 0.6667, 0.2192], ["Ga", 0.8333, 0.1667, 0.2192], ["N", 0.1667, 0.6667, 0.2327], ["N", 0.3333, 1.0, 0.2327], ["N", 0.1667, 0.1667, 0.2327], ["N", 0.3333, 0.5, 0.2327], ["N", 0.5, 0.8333, 0.2327], ["N", 0.5, 0.3333, 0.2327], ["N", 0.6667, 0.6667, 0.2327], ["N", 0.8333, 1.0, 0.2327], ["N", 0.6667, 0.1667, 0.2327], ["N", 0.8333, 0.5, 0.2327], ["N", 0.0, 0.8333, 0.2327], ["N", 1.0, 0.3333, 0.2327], ["H", 0.3333, 1.0, 0.2543], ["H", 0.1667, 0.1667, 0.2543], ["H", 0.3333, 0.5, 0.2543], ["H", 0.5, 0.8333, 0.2543], ["H", 0.6667, 0.6667, 0.2543], ["H", 0.6667, 0.1667, 0.2543], ["H", 0.8333, 0.5, 0.2543], ["H", 0.0, 0.8333, 0.2543], ["H", 1.0, 0.3333, 0.2543], ["O", 0.1445, 0.8298, 0.6312], ["Sc", 0.6539, 0.6756, 0.66], ["O", 0.0985, 0.9765, 0.7922], ["O", 0.3298, 0.8238, 0.9114], ["O", 0.0827, 0.6879, 0.8491], ["O", 0.1709, 0.3424, 0.7449], ["O", 0.4957, 0.0152, 0.7329], ["O", 0.6628, 0.3375, 0.6305], ["O", 0.0174, 0.1826, 0.6877], ["O", 0.3341, 0.1813, 0.735], ["O", 0.6675, 0.0234, 0.6871], ["O", 0.0409, 0.1256, 0.9043], ["O", 0.4737, 0.6627, 0.6827], ["Lu", 0.1538, 0.6358, 0.9293], ["Sc", 0.0386, 0.3008, 0.8796], ["Sc", 0.1692, 0.8309, 0.8801], ["O", 0.6507, 0.8514, 0.7336], ["O", 0.6597, 0.8256, 0.6302], ["Lu", 0.1909, 0.6994, 0.7626], ["O", 0.1738, 0.5114, 0.6778], ["O", 0.3125, 0.6482, 0.96], ["Sc", 0.6918, 0.1519, 0.9354], ["O", 0.8596, 0.1957, 0.9091], ["O", 0.9081, 0.0895, 0.8537], ["Lu", 0.9942, 0.8535, 0.659], ["Sc", 0.6196, 0.6888, 0.7616], ["Lu", 0.8343, 0.9951, 0.7091], ["Sc", 0.4983, 0.9876, 0.8836], ["O", 0.8191, 0.6708, 0.6328], ["O", 0.1447, 0.99, 0.8529], ["O", 0.3145, 0.3483, 0.6893], ["Lu", 0.8058, 0.1787, 0.8274], ["Lu", 0.0866, 0.131, 0.8231], ["O", 0.0312, 0.7013, 0.9088], ["Lu", 0.8678, 0.5561, 0.7144], ["O", 0.8167, 0.6827, 0.748], ["O", 0.5557, 0.8048, 0.7898], ["Sc", 0.0012, 0.8581, 0.7584], ["O", 0.0054, 0.6828, 0.7914], ["Lu", 0.1857, 0.1835, 0.6553], ["O", 0.1641, 0.8207, 0.9603], ["Sc", 0.8103, 0.0011, 0.8897], ["O", 0.9947, 0.0096, 0.7369], ["Lu", 0.9775, 0.3289, 0.7644], ["O", 0.2907, 0.2433, 0.7963], ["O", 0.181, 0.5203, 0.7905], ["Sc", 0.3282, 0.4663, 0.9311], ["Lu", 0.6787, 0.2054, 0.7121], ["O", 0.1986, 0.9832, 0.9106], ["Sc", 0.3374, 0.5266, 0.6511], ["O", 0.461, 0.5178, 0.7408], ["Lu", 0.2257, 0.1599, 0.8852], ["Sc", 0.6786, 0.997, 0.6462], ["O", 0.5985, 0.5368, 0.7877], ["Sc", 0.8144, 0.5002, 0.6529], ["O", 0.9863, 0.6697, 0.6788], ["O", 0.0021, 0.527, 0.7429], ["O", 0.1823, 0.8864, 0.7433], ["O", 0.639, 0.8074, 0.9627], ["Lu", 0.1816, 0.7003, 0.6588], ["O", 0.3732, 0.3306, 0.9117], ["O", 0.1847, 0.2834, 0.8563], ["O", 0.4988, 0.5237, 0.6322], ["Sc", 0.1553, 0.178, 0.719], ["Lu", 0.9937, 0.8526, 0.9324], ["O", 0.0042, 0.0156, 0.9612], ["Lu", 0.9849, 0.3313, 0.6612], ["O", 0.8133, 0.8433, 0.6794], ["O", 0.5106, 0.4819, 0.9589], ["O", 0.3154, 0.667, 0.6297], ["O", 0.6251, 0.9633, 0.9118], ["O", 0.8064, 0.1598, 0.7404], ["Lu", 0.5061, 0.3808, 0.7119], ["O", 0.8518, 0.3783, 0.7967], ["O", 0.9855, 0.4995, 0.633], ["Sc", 0.5004, 0.1733, 0.6479], ["O", 0.1712, 0.3339, 0.9611], ["Lu", 0.773, 0.5077, 0.7775], ["O", 0.8346, 0.3718, 0.6849], ["O", 0.4956, 0.1924, 0.6895], ["O", 0.9585, 0.1885, 0.7982], ["O", 0.6817, 0.5238, 0.6838], ["Sc", 0.4822, 0.8364, 0.706], ["Lu", 0.0305, 0.5194, 0.8216], ["Sc", 0.6698, 0.6849, 0.9368], ["O", 0.1575, 0.4587, 0.9104], ["O", 0.6828, 0.3817, 0.737], ["Lu", 0.6261, 0.9912, 0.7629], ["O", 0.8324, 0.6863, 0.9594], ["Lu", 0.1501, 0.8537, 0.8206], ["O", 0.1675, 0.3457, 0.6322], ["Sc", 0.0005, 0.1796, 0.9419], ["O", 0.9462, 0.3607, 0.8518], ["O", 0.8382, 0.1706, 0.6313], ["Sc", 0.4875, 0.907, 0.8201], ["Sc", 0.333, 0.9859, 0.9395], ["O", 0.3512, 0.9079, 0.8533], ["O", 0.3354, 0.864, 0.6854], ["O", 0.5029, 0.9848, 0.9609], ["Sc", 0.3174, 0.0054, 0.7089], ["O", 0.6695, 0.3099, 0.9585], ["O", 0.5094, 0.1398, 0.913], ["Sc", 0.4892, 0.8089, 0.9377], ["O", 0.6121, 0.0831, 0.8011], ["O", 0.338, 0.7018, 0.7337], ["Lu", 0.3333, 0.4331, 0.7801], ["O", 0.4905, 0.6492, 0.918], ["Sc", 0.4988, 0.3032, 0.9382], ["Lu", 0.2897, 0.5116, 0.7143], ["O", 0.023, 0.0193, 0.6312], ["O", 0.8347, 0.1645, 0.9638], ["O", 0.3205, 0.8913, 0.7935], ["O", 0.1671, 0.0286, 0.6865], ["O", 0.3547, 0.1535, 0.9619], ["O", 0.8125, 0.8341, 0.9107], ["Lu", 0.3124, 0.0835, 0.7746], ["O", 0.3443, 0.1791, 0.6301], ["O", 0.5233, 0.0212, 0.63], ["O", 0.6306, 0.0016, 0.8541]]}, "definitions": "The barrier for holes is the channel's valence edge less the insulator's, and that for electrons is the insulator's conduction edge less the channel's. By our own rule, the glass's valence edge passes over one filled level for every 20 anions, which in oxides usually puts it 0.2 to 0.7 eV under the highest, and with nitrogen can put it further. Its conduction edge passes over up to as many empty levels that are spread over fewer than ten atoms.", "notes_on_the_results": {"known_limit": "Against 12 measured cases on GaN and SiC, ten of this method's conduction edges were within about 0.8 eV, as often high as low. MgO's was about 3 eV too low, and that of an oxide of Al and Ti 1.5 eV too high. So a change in the barrier for electrons between insulators was no better than predicting none. "}, "run_times": ["r²SCAN and HSE06 on the channel's crystal (4 atoms): 11 s on 16 vCPUs (Intel Xeon).", "melt, quench and vibrations of the glass with PET-MAD, 6 runs (105 atoms): 1,645 to 2,265 s each on 4 vCPUs (AMD EPYC).", "r²SCAN relaxation of the glass in the DFT code, 6 runs (105 atoms): 235 to 772 s each on 16 vCPUs (AMD EPYC, Intel Xeon).", "levels of the glass in the DFT code, once with HSE06 and twice with dielectric-dependent PBE0, 6 runs (105 atoms): 438 to 767 s each on 16 vCPUs (AMD EPYC, Intel Xeon).", "melt and quench of the insulator on the channel with PET-MAD, 10 runs (287 atoms): 771 to 1,441 s each on 16 vCPUs (AMD EPYC, Intel Xeon).", "r²SCAN relaxation of the stack in the DFT code, 10 runs (377 atoms): 451 to 711 s each on 16 vCPUs (AMD EPYC, Intel Xeon)."]}